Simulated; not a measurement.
{"material": "P6/mmm HfB₂(11-20) on Fm-3m Co(100)", "family": "joints between two conductors", "design": {"substrate": "Co Fm-3m", "film": "HfB2", "fit": 1}, "method": "One abrupt interface between two stoichiometric slabs in vacuum, at 0 K, with the film strained to the substrate. Indices are on the axes of each space group's standard setting. Each crystal was relaxed beforehand in r²SCAN+rVV10 in VASP. The learned potential PET-MAD ranked its faces and endings, and with D3 chose the arrangement, and but for magnetic metals and some other magnets set the film's thinning and inner displacements and each slab's far face, which DFT holds as they are. r²SCAN+rVV10 in our DFT code (PAW, 480 eV, dipole correction) relaxed up to 6 Å on each side of the interface, and the same atoms of each slab alone, for up to three pairs of endings. The values are those of the pair with the highest work of separation less the cost of its two cuts, which is the potential's less what the bare slabs gain in DFT.", "check_against_measurements": {"summary": "The works were compared with published values for 30 pairs. The 6 pairs of solid elements, whose values rest on estimated surface energies, were 0.27 J/m² off (root mean square), but the 24 of a metal on a carbide, nitride or boride, mostly measured as liquid drops and then raised by 28% (the median by which the solid metals' calculated surface energies exceed their liquids' measured surface tensions), were 1.3 J/m² too high on average, and their differences hardly beat predicting none (1.15 against 1.26 J/m²). The work functions of 41 faces, nearly all of elements, were 0.31 eV off, and 0.11 eV too low on average. Works between other compounds, and the distance, are unchecked. About a fifth of the library was added after this comparison: most of its magnets, ordered alloys and semimetals, every crystal of over 24 atoms, and those with Pr, Nd or a noble gas.", "properties": {"work of separation": {"bar": "missed, with an error in a change of 1.18 J/m², against a bar of 0.45 and 1.44 for predicting no change", "least_change_taken_as_resolved": "1.45 J/m²"}, "contact potential": {"bar": "missed, with an error in a change of 0.41 eV, against a bar of 0.30 and 0.82 for predicting no change", "least_change_taken_as_resolved": "0.45 eV"}}}, "warnings": ["Nothing tests how far the two crystals would react in time, or whether this interface could be grown. Other faces, endings or oxygen contents can give very different values."], "substrate": {"formula": "Co", "space_group": "Fm-3m", "lattice_lengths_A": [3.502, 3.502, 3.502], "face": "(100)", "cells_in_the_ending": 1, "outer_planes_before_relaxing": "Co, Co at 1.8 Å", "bare_work_function_eV": 4.45}, "film": {"formula": "HfB2", "space_group": "P6/mmm", "lattice_lengths_A": [3.133, 3.133, 3.475], "face": "(11-20)", "cells_in_the_ending": 1, "outer_planes_before_relaxing": "HfB₂, HfB₂ at 1.6 Å", "on_the_relaxed_bare_face": "each element's outermost atom lies at a depth of 0.0 Å for Hf and 0.1 Å for B", "note": "The lattice lengths are the unstrained crystal's, and the bare levels the strained film's.", "bare_work_function_eV": 4.32}, "fit": "2 cells of HfB₂(11-20) on 6 of Co(100), with [0001] along [001], in 36.8 Å² and 90 atoms; the film is strained by +0.8% and −3.2% in the plane and +0.0% along its normal", "values": {"work_of_separation_J_per_m2": 4.2, "shortest_distance_across_A": 2.11, "contact_potential_eV": -0.13}, "standard_errors": {}, "definitions": {"work_of_separation_J_per_m2": "The energy to part the interface into two relaxed slabs, with the film still strained.", "shortest_distance_across_A": "The shortest distance between an atom of the substrate and one of the film.", "contact_potential_eV": "The film's work function less the substrate's, on the bare faces that join."}, "search": ["the learned potential PET-MAD, with D3's dispersion, relaxed 32 placings, and has a work of separation of 4.72 J/m² for this one", "HfB₂ ends, before relaxing and in one cell of its face, in HfB₂, HfB₂ at 1.6 Å", "the potential has no spin, and was given Ni in place of Co", "in the search, ferromagnetic Co kept its bulk's structure throughout"], "other_endings": [], "bonding": "shortest distance across 2.11 Å (B–Co, the film's atom first); contacts within 1.17 times their covalent radii and 0.7 Å of both atoms' shortest: B–Co 21.7 per nm² at 2.11–2.25 Å, Hf–Co 10.9 per nm² at 2.49–2.50 Å", "structure": {"cell_A": [[2.476, 2.476, 0.0], [-7.429, 7.429, 0.0], [0.0, 0.0, 38.4]], "symbols": "Co Co Co Co Co Co Co Co Co Co Co Co Co Co Co Co Co Co Co Co Co Co Co Co Co Co Co Co Co Co Co Co Co Co Co Co Co Co Co Co Co Co Hf B B Hf B B Hf B B Hf B B Hf B B Hf B B Hf B B Hf B B Hf B B Hf B B Hf B B Hf B B Hf B B Hf B B Hf B B Hf B B", "substrate_atoms": 42, "positions_from_the_learned_potential_A": [[-4.95, 4.95, 7.52], [-3.71, 6.19, 9.27], [-4.95, 4.95, 11.02], [-3.71, 6.19, 12.77], [-4.95, 4.95, 14.52], [-3.71, 6.19, 16.27], [-4.95, 4.95, 18.02], [-4.95, 7.43, 7.52], [-6.19, 6.19, 9.27], [-4.95, 7.43, 11.02], [-6.19, 6.19, 12.77], [-4.95, 7.43, 14.52], [-6.19, 6.19, 16.27], [-4.95, 7.43, 18.02], [-2.48, 2.48, 7.52], [-1.24, 3.71, 9.27], [-2.48, 2.48, 11.02], [-1.24, 3.71, 12.77], [-2.48, 2.48, 14.52], [-1.24, 3.71, 16.27], [-2.48, 2.48, 18.02], [-2.48, 4.95, 7.52], [-3.71, 3.71, 9.27], [-2.48, 4.95, 11.02], [-3.71, 3.71, 12.77], [-2.48, 4.95, 14.52], [-3.71, 3.71, 16.27], [-2.48, 4.95, 18.02], [0.0, 0.0, 7.52], [1.24, 1.24, 9.27], [0.0, 0.0, 11.02], [1.24, 1.24, 12.77], [0.0, 0.0, 14.52], [1.24, 1.24, 16.27], [0.0, 0.0, 18.02], [-0.0, 2.48, 7.52], [-1.24, 1.24, 9.27], [-0.0, 2.48, 11.02], [-1.24, 1.24, 12.77], [-0.0, 2.48, 14.52], [-1.24, 1.24, 16.27], [-0.0, 2.48, 18.02], [-5.59, 6.81, 30.88], [1.82, 1.87, 30.79], [-3.1, 6.79, 30.79], [-0.02, 1.24, 29.28], [-3.74, 7.43, 29.27], [-4.97, 8.66, 29.27], [-5.59, 6.81, 27.71], [1.84, 1.85, 27.69], [-3.12, 6.81, 27.69], [-0.02, 1.23, 26.14], [-3.74, 7.43, 26.14], [-4.97, 8.66, 26.14], [-5.59, 6.81, 24.58], [1.84, 1.85, 24.58], [-3.11, 6.81, 24.58], [-0.02, 1.23, 23.04], [-3.73, 7.43, 23.02], [-4.97, 8.66, 23.02], [-5.58, 6.82, 21.44], [1.84, 1.85, 21.45], [-3.12, 6.81, 21.45], [-0.03, 1.24, 20.01], [-3.71, 7.49, 19.85], [-4.91, 8.69, 19.85], [-1.88, 3.09, 30.88], [-1.89, 5.59, 30.79], [0.62, 3.07, 30.79], [-3.73, 4.95, 29.28], [-0.02, 3.71, 29.27], [-1.26, 4.95, 29.27], [-1.88, 3.09, 27.71], [-1.88, 5.57, 27.69], [0.6, 3.09, 27.69], [-3.73, 4.95, 26.14], [-0.02, 3.71, 26.14], [-1.26, 4.95, 26.14], [-1.88, 3.09, 24.58], [-1.88, 5.57, 24.58], [0.6, 3.09, 24.58], [-3.73, 4.95, 23.04], [-0.03, 3.71, 23.02], [-1.26, 4.94, 23.02], [-1.89, 3.08, 21.45], [-1.87, 5.56, 21.45], [0.59, 3.1, 21.45], [-3.73, 4.95, 20.01], [-0.08, 3.69, 19.85], [-1.28, 4.89, 19.85]], "relaxed_positions_A": [[-4.95, 4.95, 7.52], [-3.71, 6.19, 9.27], [-4.95, 4.95, 11.02], [-3.71, 6.19, 12.77], [-4.96, 4.93, 14.52], [-3.8, 6.16, 16.26], [-5.15, 4.89, 17.89], [-4.95, 7.43, 7.52], [-6.19, 6.19, 9.27], [-4.95, 7.43, 11.02], [-6.19, 6.19, 12.77], [-4.97, 7.42, 14.51], [-6.23, 6.16, 16.23], [-5.1, 7.29, 18.34], [-2.48, 2.48, 7.52], [-1.24, 3.71, 9.27], [-2.48, 2.48, 11.02], [-1.24, 3.71, 12.77], [-2.46, 2.49, 14.51], [-1.21, 3.75, 16.24], [-2.33, 2.63, 18.35], [-2.48, 4.95, 7.52], [-3.71, 3.71, 9.27], [-2.48, 4.95, 11.02], [-3.71, 3.71, 12.77], [-2.47, 4.98, 14.52], [-3.63, 3.75, 16.27], [-2.29, 5.03, 17.89], [0.0, 0.0, 7.52], [1.24, 1.24, 9.27], [0.0, 0.0, 11.02], [1.24, 1.24, 12.77], [-0.02, -0.01, 14.52], [1.21, 1.16, 16.27], [-0.07, -0.19, 17.89], [0.0, 2.48, 7.52], [-1.24, 1.24, 9.27], [0.0, 2.48, 11.02], [-1.24, 1.24, 12.77], [0.02, 2.49, 14.52], [-1.21, 1.32, 16.27], [0.07, 2.67, 17.89], [-5.59, 6.81, 30.91], [1.82, 1.87, 30.82], [-3.1, 6.79, 30.82], [-0.02, 1.24, 29.31], [-3.73, 7.43, 29.3], [-4.97, 8.66, 29.3], [-5.59, 6.81, 27.74], [1.84, 1.85, 27.72], [-3.11, 6.81, 27.72], [-0.02, 1.24, 26.17], [-3.73, 7.43, 26.17], [-4.97, 8.66, 26.17], [-5.59, 6.81, 24.6], [1.84, 1.86, 24.6], [-3.11, 6.81, 24.6], [-0.02, 1.24, 23.04], [-3.73, 7.43, 23.03], [-4.96, 8.67, 23.03], [-5.57, 6.83, 21.43], [1.84, 1.86, 21.45], [-3.11, 6.81, 21.45], [-0.02, 1.24, 19.93], [-3.68, 7.49, 19.89], [-4.91, 8.71, 19.89], [-1.88, 3.09, 30.91], [-1.89, 5.59, 30.82], [0.62, 3.07, 30.82], [-3.73, 4.95, 29.31], [-0.02, 3.71, 29.3], [-1.26, 4.95, 29.3], [-1.88, 3.09, 27.74], [-1.87, 5.57, 27.72], [0.6, 3.09, 27.72], [-3.73, 4.95, 26.17], [-0.02, 3.71, 26.17], [-1.26, 4.95, 26.17], [-1.88, 3.09, 24.6], [-1.88, 5.57, 24.6], [0.6, 3.09, 24.6], [-3.73, 4.95, 23.04], [-0.02, 3.71, 23.03], [-1.26, 4.94, 23.03], [-1.9, 3.07, 21.43], [-1.88, 5.57, 21.45], [0.6, 3.09, 21.45], [-3.73, 4.95, 19.93], [-0.08, 3.66, 19.89], [-1.3, 4.89, 19.89]], "largest_force_eV_per_A": 0.072}, "run_times": ["structure search with the learned potential PET-MAD and D3 (90 atoms): 90 s on 16 vCPUs (AMD EPYC).", "r²SCAN+rVV10 relaxation of a slab in our DFT code, 3 runs (42 to 90 atoms): 93 to 747 s each on 16 vCPUs (AMD EPYC, Intel Xeon).", "r²SCAN+rVV10 single point of a slab in our DFT code (90 atoms): 362 s on 60 vCPUs (Intel Xeon).", "r²SCAN+rVV10 single point of a slab in our DFT code, 2 runs (42 to 48 atoms): 76 to 202 s each on 16 vCPUs (Intel Xeon).", "r²SCAN+rVV10 single point of a slab in our DFT code, with no result as it stopped with an error, 2 runs: 626 to 662 s each on 16 vCPUs (Intel Xeon)."]}